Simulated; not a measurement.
{"formula": "Ca5V3O12(O2)", "space_group": "P6_3/m", "property": "surface energy and work function", "of": {"face": "(0 0 0 1)", "terminations": ["half a plane of Ca, with 3 O at 0.40 Å and Ca3V3O6 at 1.75 Å beneath it as cut", "O, with half a plane of Ca at 0.64 Å and 3 O at 1.04 Å beneath it as cut"]}, "method": {"name": "r²SCAN on a slab", "program": "dft", "known_error": "In our r²SCAN tests on four faces of Fe and Ni, work functions were 0.25 to 1.0 eV too low, and Fe's mean surface energy matched measurement; other magnets' are untested."}, "notes": ["The slab was started in the crystal's magnetic order, and no other was tried at the face.", "The surface stress is rough: in our test on one face of a metal, it went from 0.8 to 1.9 N/m with the mesh and the thickness.", "The moments are sizes, for each element's outermost atoms, however deep those lie. Each is within a sphere whose radius is about 0.4 of its atom's shortest bond, so a change in that bond at the face changes the value by that alone.", "The cut isn't flat, but goes round some atoms.", "The cut breaks 17.8 Ca–O (2.34 to 2.65 Å) bonds per nm², for the two new faces together.", "The slab's two sides differ, so its energy and stress are their means, and any pair of numbers is in the order of the terminations.", "The slab is bare and stoichiometric. A learned potential (PET-OMat) chose its cut and starting positions, from which r²SCAN relaxed it, with its middle held. A reconstruction may have been missed, and no other thickness was tried.", "The remaining notes are on the crystal's structure and ground state.", "r²SCAN can give a metal moments that are too large, or that the real one lacks, and can choose the wrong order."], "caution": "Some of these results are doubtful; see the notes after them.", "structure": {"cell": {"a": 9.866, "c": 6.912}, "sites": [["Ca", "4f", "1/3", "2/3", 0.0026], ["Ca", "6h", 0.2527, 0.0149, 0.25], ["V", "6h", 0.4058, 0.3754, 0.25], ["O", "4e", 0, 0, 0.095], ["O", "6h", 0.1651, 0.6635, 0.25], ["O", "6h", 0.5287, 0.1366, 0.25], ["O", "12i", 0.0883, 0.3421, 0.5548]], "relaxed_in": "r²SCAN", "starting_structure": "a guess, made by putting other elements into another crystal's structure, and relaxing or resizing it with learned potentials", "slab": {"atoms": 88, "thickness_A": 13.8, "surface_cell": {"a": 9.87, "b": 9.87, "gamma": 120.0}}}, "values": {"mean_surface_energy_J_per_m2": 0.75, "work_function_eV": null, "mean_tensile_surface_stress_averaged_over_directions_N_per_m": 1.2, "outer_atoms_move_out_from_slab_middle_A": [{"Ca": -0.36}, {"O": 0.31}], "moment_within_spheres_of_topmost_atoms_μB": [{"O": 0.0}, {"O": 0.57}], "their_moment_within_spheres_in_the_crystal_μB": [{"O": 0.0}, {"O": 0.33}]}, "ground_state": {"method": "r²SCAN", "program": "dft", "energy_above_hull_meV_per_atom": 0, "magnetic_order": "ferromagnetic", "kind_of_order_is_decided_in_this_method": false}, "notes_on_the_results": {"notes": ["The crystal has next to no gap, but the slab has one of 0.29 eV, and its Fermi level is taken at the middle of that. So its levels are unreliable, and aren't given as values.", "The remaining notes are on the crystal's structure and ground state.", "The magnetic order is undecided, since the lowest states are too close to rank with confidence.", "The crystal's O₂ or O₃ groups have unpaired electrons, which r²SCAN spreads into a band. The superoxides of K, Rb and Cs are really insulators (Kováčik et al., 2012, arXiv:1206.1423), and this crystal may well be one too."]}, "run_times": {"this_property": ["The learned potential PET-OMat, first guess at the structure, which DFT may not use (44 atoms): 13 s on 4 vCPUs (AMD EPYC).", "The learned potential PET-OMat, screening and relaxations of candidate slabs, 4 runs: from 5.3 min (at most 96 atoms, 1 face) to 31 min (at most 178 atoms, 9 faces) on 16 vCPUs (AMD EPYC), summing to 53 min.", "r²SCAN relaxation in a fixed cell, 3 runs (88 atoms, spin-polarised, cell with vacuum): from 3.3 min (16 k-points, 8 steps) to 5.5 min (12 k-points, 7 steps) on 16 vCPUs (AMD EPYC), summing to 13 min.", "r²SCAN single point, 6 runs (spin-polarised): from 75 s (44 atoms, 360 k-points) to 85 min (44 atoms, 390 k-points) on 16 vCPUs (AMD EPYC), summing to 1.8 h.", "r²SCAN single point with band energies, 2 runs (88 atoms, spin-polarised, cell with vacuum): 6.3 min (36 k-points, bands at 6 k-points) and 12 min (30 k-points, bands at 14 k-points) on 16 vCPUs (AMD EPYC).", "Together these used 51 vCPU-hours.", "These runs were for 3 cuts of its faces together."]}}